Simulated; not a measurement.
{"formula": "TiSnF6", "space_group": "C2/m", "property": "elastic stiffness", "method": {"name": "r²SCAN, from the stresses under small strains with the atoms relaxed, at 0 K", "program": "dft", "known_error": "In our tests of r²SCAN on semiconductors and insulators without moments, the bulk modulus was typically 6% from the measured one (167 crystals), and the shear modulus 4%, mostly too high (57)."}, "notes": ["The values leave out spin–orbit coupling.", "The remaining notes are on the crystal's structure and ground state.", "The gap of a halide in r²SCAN is typically 25 to 35% too narrow, by our tests."], "caution": "Some of these results are doubtful; see the notes after them.", "structure": {"cell": {"a": 9.772, "b": 6.036, "c": 5.734, "beta": 124.14}, "sites": [["Ti", "2a", 0, 0, 0], ["Sn", "2d", 0, 0.5, 0.5], ["F", "4i", 0.2185, 0, 0.0991], ["F", "8j", 0.056, 0.2195, 0.2712]], "relaxed_in": "r²SCAN", "starting_structure": "a calculated one from the Alexandria database"}, "values": {"bulk_modulus_GPa": null, "shear_modulus_GPa": null, "young_modulus_GPa": null, "poisson_ratio": null, "elastically_stable": null, "elastic_constants_GPa": null, "density_g_per_cm3": 3.33}, "ground_state": {"method": "r²SCAN", "program": "dft", "energy_above_hull_meV_per_atom": 45, "magnetic_order": "none"}, "notes_on_the_results": {"notes": ["A strain of about 1% moves atoms by up to 0.33 Å, too far for the stresses to be taken as linear in it, so there are no reliable elastic constants. The crystal is very soft along that motion, or unstable. Atoms of the site F2, counting that element's sites in the structure's order, move furthest, one of them roughly along [011], under the strain ε₁ = −0.1%, ε₃ = +0.1%, ε₄ = −0.1%, ε₅ = +1.5%, ε₆ = −1.5% (x along a and y in the plane of a and b).", "A linear fit to the stresses all the same gives, in GPa, C₁₁ = 9.6, C₁₂ = 0.7, C₁₃ = 7.5, C₂₂ = 13.4, C₂₃ = 7.4, C₃₃ = 18.1, C₄₄ = 15.3, C₅₅ = 20.6, C₆₆ = −0.9, C₁₅ = 8.0, C₂₅ = −8.0, C₃₅ = 5.1, C₄₆ = −13.5 (atoms relaxed under strains of about 1%, x along a and y in the plane of a and b). By those the crystal would be mechanically unstable, but such a fit can't show that it is. These numbers may be far off, and don't count as results.", "The remaining notes are on the crystal's structure and ground state.", "The crystal's relaxation moved far from the starting structure.", "The crystal lies 45 meV per atom above another structure of this formula, one from our own calculations in space group P-1."]}, "run_times": {"this_property": ["r²SCAN relaxation in a fixed cell for the elastic constants, 4 runs (8 atoms, 5×5×5 k-mesh, 4 steps): 24 to 26 s each on 4 vCPUs (Intel Xeon), summing to 1.7 min.", "r²SCAN relaxation in a fixed cell for the elastic constants, 4 runs (8 atoms, 5×5×5 k-mesh): from 10 s (6 steps) to 26 s (7 steps) on 16 vCPUs (Intel Xeon), summing to 72 s.", "Together these used 26 vCPU-minutes."]}}